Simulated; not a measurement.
{"formula": "Ba2ZnF6", "space_group": "I4/mmm", "property": "point defect", "of": {"defect": "interstitial Ba"}, "method": {"name": "r²SCAN supercell at one k-point, searched from several starting structures in PBEsol, corrected for its size, and set against HSE06's band edges", "program": "VASP 6.6.1, with our DFT code for the band edges and the permittivity, and pydefect 0.10.1 for the correction", "known_error": "This sort of defect wasn't checked systematically, but donors' levels deeper than 0.1 eV were 0.4 eV from measured ones on average, and anion vacancies' 0.6 eV; formation energies were 0.5 eV off for Schottky and Frenkel pairs, nearly all in halides, and a like calculation of neutral oxygen vacancies was 0.8 eV off."}, "notes": ["Charges from +2 to 0 were calculated, in a supercell of 81 atoms whose images lie 11.8 Å apart. There, at one mean-value k-point, away from Γ, VASP relaxed six defect structures with PBEsol, and then, with r²SCAN, the best at each charge that the defect held. A relaxation stops, often at its first step in the second functional, once it is predicted to gain under 4 meV more in the first or 8 meV in the second, and that gain is counted. One that runs out of steps may have up to 50 meV left. The size correction (after Kumagai and Oba) uses a static permittivity of 14.6 to 15.9 by axis.", "Only its likeliest places were calculated, so a lower one may have been missed. Only the nearest neighbours are listed, so longer bonds may be left out.", "The remaining notes are on the crystal's structure and ground state.", "The gap of a halide in r²SCAN is typically 25 to 35% too narrow, by our tests."], "caution": "Some of these results are doubtful; see the notes after them.", "values": {"stable_charges": null, "transition_levels": null, "formation_energy_with_fermi_level_at_valence_band_top_eV": null, "formation_energy_with_fermi_level_in_mid_gap_eV": null}, "structure": {"cell": {"a": 4.122, "c": 15.965}, "sites": [["Ba", "4e", 0, 0, 0.3496], ["Zn", "2a", 0, 0, 0], ["F", "4c", 0, 0.5, 0], ["F", "4d", 0, 0.5, 0.25], ["F", "4e", 0, 0, 0.1212]], "relaxed_in": "r²SCAN", "starting_structure": "a calculated one from the Materials Project"}, "ground_state": {"method": "r²SCAN", "program": "our DFT code", "energy_above_hull_meV_per_atom": 4, "magnetic_order": "none"}, "notes_on_the_results": {"notes": ["The band edges are HSE06's, by our DFT code, 7.3 eV apart. Aligned by the mean electrostatic potential, HSE06's valence-band top lies 1.30 eV below r²SCAN's, and its conduction-band bottom 0.38 eV above r²SCAN's, whose gap is 5.65 eV with the supercell's settings. Unless it is said below, a deep level stays put while those edges move, so its depth changes by that edge's shift.", "The defect's levels aren't settled, since at a charge of 0 the whole cell rearranged. Started from the same rearrangement, the perfect supercell gains nothing that matters in PBEsol, so the rearrangement is the defect's own, and reaches too far for this cell.", "The study goes on without counting those runs of the defect, so none of the numbers below is settled. That leaves no calculated state at a charge of 0, though one there may be stable. It may lie far lower, so any formation energy below may be far too high, and any charge beyond those that were calculated is a guess. As the Fermi level rises through the gap, the defect's charge goes from +2 to +1, then 0. (+2/+1) lies 5.70 eV above the valence-band top and 1.63 eV below the conduction-band bottom. (+1/0) isn't settled: at a charge of 0, a state that holds its electron may be missing. It isn't known whether the defect can turn negative.", "At a charge of +2, it has 8 F at 2.50 to 2.66 Å and 1 Ba at 3.04 Å, and one Ba atom has moved 1.2 Å away from it. At a charge of +1, with one unpaired electron and 54% of the atoms' spin on one Zn, it has 8 F at 2.49 to 2.79 Å and 1 Zn at 3.00 Å, and one Ba atom has moved 1.0 Å away from it.", "Formation energy, not settled: 5.01 eV with the Fermi level in mid-gap (−2.33 eV at the valence-band top and 10.67 eV or less at the conduction-band bottom), under the conditions of growth that favour the defect most, with a chemical potential, counted from the element at 0 K, of −4.64 eV for Ba, in equilibrium with elemental Zn, solid BaF₂ from the Materials Project and solid Ba₆Zn₇F₂₆ from the Materials Project. Under the conditions that favour it least, it costs 5.73 eV more. Where the energy is below zero, the defect would form until it had moved the Fermi level. These energies put the crystal 4 meV per atom above its competing phases of other formulas, which is within the functional's error, so it is taken as level with them, which narrows the chemical potentials' range or fixes them.", "At a charge of +1 the defect can capture a hole from the valence-band top, which frees 5.70 eV. Its luminescence isn't settled, since its levels aren't, so these numbers are only for information. The atoms then move, by 12.2 amu^½ Å in mass-weighted distance, and give 2.74 eV to phonons, so the emission peaks at 2.96 eV. Of that relaxation, 0.42 eV is the correction for the cell's size, mostly for the ions' polarisation beyond it. The motion and its forces are only those within the cell. By the forces that set off that motion, the phonons' mean energy is 32 meV, and so the Huang–Rhys factor is 87. That makes the band 0.69 eV wide at half its height in the cold, and 0.94 eV at 300 K. The two states' parabolas cross 0.80 eV up, which is the classical barrier to capture without light. Any error in HSE06's gap passes into these energies.", "At a charge of 0 at least one starting structure didn't settle, or rearranged the whole cell, and is left out.", "These further numbers aren't settled. A state at a charge of 0 isn't counted, since the whole cell rearranged. If it is counted, then by r²SCAN's own states, at +2, +1 and 0, the metastable (+1/0) lies 3.51 eV below the conduction-band bottom, and (+2/0) lies 2.57 eV below the conduction-band bottom.", "Another form of this crystal is 5 meV per atom lower, so this one may be unstable to a distortion that this supercell can't hold."]}, "run_times": {"this_property": ["Our DFT code, r²SCAN single point (9 atoms, 64 k-points): 5 s on 4 vCPUs (AMD EPYC).", "Our DFT code, HSE06 single point with band energies (9 atoms, 75 k-points, bands at 1 k-point): 26 s on 16 vCPUs (AMD EPYC).", "Our DFT code, r²SCAN single point with band energies (9 atoms, 147 k-points, bands at 4 k-points): 6 s on 4 vCPUs (AMD EPYC).", "Our DFT code, r²SCAN DFPT Γ-point phonons, permittivity and Born charges with their ground state (9 atoms, 64 k-points, further k-points of its own for the field's response): 30 s on 4 vCPUs (AMD EPYC).", "pydefect, finite-size charge corrections, 8 runs: 2 to 4 s each on 4 vCPUs (AMD EPYC), summing to 23 s.", "Its runs, timed or not, include those on the perfect crystal, and any on an element, but not those behind its hull of competing phases."]}}